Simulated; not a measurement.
{"formula": "TlIn2GaSe4", "space_group": "I222", "property": "band gap", "method": {"name": "HSE06, without phonons or spin–orbit coupling, but for the values that name the coupling", "program": "dft", "known_error": "In our tests on 27 semiconductors to which it gave under 1 eV, HSE06 missed the measured gap by 0.2 eV on average."}, "notes": ["The change that spin–orbit coupling makes to the gap is from HSE06 made self-consistent with it.", "In our tests on 16 gaps under 4 eV, HSE06 with the coupling was 0.2 eV narrower than measured on average, and it can be 1 eV narrower in an ionic crystal.", "Coordinates of k are in the reciprocal axes of the conventional cell.", "The remaining notes are on the crystal's structure and ground state.", "The ground state's two gaps alone don't show whether spin–orbit coupling has inverted the bands."], "caution": "Some of these results are doubtful; see the notes after them.", "structure": {"cell": {"a": 6.612, "b": 8.01, "c": 8.045}, "sites": [["Tl", "2a", 0, 0, 0], ["In", "2b", 0.5, 0, 0], ["In", "2d", 0, 0.5, 0], ["Ga", "2c", 0, 0, 0.5], ["Se", "8k", 0.2303, 0.1686, 0.667]], "relaxed_in": "r²SCAN+rVV10", "starting_structure": "a calculated one from the Materials Project"}, "values": {"band_gap_eV": 0.58, "gap_type": "direct", "valence_top_at": "zone-boundary point k = (0, 0, 1)", "conduction_bottom_at": "zone-boundary point k = (0, 0, 1)", "least_direct_gap_eV": 0.58, "band_gap_with_spin_orbit_eV": 0.47, "least_direct_gap_with_spin_orbit_eV": 0.47}, "ground_state": {"method": "r²SCAN+rVV10", "program": "dft", "energy_above_hull_meV_per_atom": 49, "band_gap_eV": 0.39, "band_gap_with_spin_orbit_eV": 0.28, "magnetic_order": "none"}, "notes_on_the_results": {"notes": ["In so narrow a gap the coupling may have inverted the bands, which this calculation doesn't check."]}, "run_times": {"this_property": ["HSE06 single point with band energies, 2 runs (8 atoms): 42 s (4×4×4 k-mesh, bands at 1 k-point) and 67 s (63 k-points, bands at 2 k-points) on 16 vCPUs (Intel Xeon).", "HSE06+SOC single point with band energies, 2 runs (8 atoms, 63 k-points): 3.7 min (bands at 4 k-points) and 3.9 min (bands at 3 k-points) on 32 vCPUs (Intel Xeon).", "Together these used 4.5 vCPU-hours."]}}